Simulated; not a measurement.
{"formula": "Y3Au2Ga", "space_group": "P4/mmm", "property": "optical response and colour of a metal", "method": {"name": "r²SCAN", "program": "dft", "known_error": "In our tests on 21 metals, its reflectance near 633 nm missed the measured one by 4 percentage points in the median, but by 19 to 28 in copper, TiN and AuAl₂, and in an earlier test by 38 in VN."}, "notes": ["The spectrum is that of independent particles, without local fields or spin–orbit coupling. The free electrons' damping isn't calculated, but taken as 0.1 eV. The transitions between bands are smeared by 0.1 eV, and their lifetimes, which would smooth peaks and dips, are left out.", "A reflectance is a flat surface's at normal incidence, and the colour is that of its mirror reflection in daylight. They and ε are means over polarisations. The film is free-standing and has that mean ε, and the sunlight is AM1.5G. The sphere is far smaller than the wavelength, and a value for a range is a mean over photon energy.", "r²SCAN puts the filled d bands of Au too high, so any transitions from them begin too low, in a true metal by some tenths of an eV.", "The lowest plasmon is taken as the first energy at which ε₁ rises through zero with an ε₂ under 2, or under 5 if that zero is sharp. The strongest peak of energy loss can lie far higher. Over 8 eV ε₁ often grazes zero, so the plasmon can be many eV wide, and another zero could have counted. Its energy hasn't been tested against measurement."], "values": {"unscreened_plasma_energy_of_free_electrons_eV": 4.24, "least_unscreened_plasma_energy_over_polarisations_eV": 3.83, "polarisation_of_plasmon_and_onset": "across c", "lowest_plasmon_eV": 12.49, "interband_onset_eV": null, "reflectance_percent": {"450 nm": 46, "550 nm": 53, "633 nm": 56, "650 nm": 56}, "permittivity_at_633_nm": {"ε1": -3.8, "ε2": 17}, "interband_ε2": {"0.5 eV": 57, "0.75 eV": 58, "1 eV": 30, "1.25 eV": 23, "1.5 eV": 21, "2 eV": 16, "3 eV": 11, "5 eV": 6.1}, "plasmonic_quality_−ε1/ε2_at_633_nm": 0.23, "colour_CIELAB": {"L*": 78, "a*": 1, "b*": 7, "C*": 7}, "sunlight_absorbed_by_an_opaque_piece_percent": 41, "daylight_through_a_10_nm_film_percent": 31, "width_of_hyperbolic_range_eV": 0.0, "absorption_of_a_small_sphere_in_water_um2_per_um3": {"400 to 700 nm": 21, "700 to 1350 nm": 6.2}, "mean_interband_ε2_from_800_to_2500_nm": 38}, "structure": {"cell": {"a": 3.577, "c": 10.77}, "sites": [["Y", "1a", 0, 0, 0], ["Y", "2g", 0, 0, 0.3337], ["Au", "2h", 0.5, 0.5, 0.1703], ["Ga", "1d", 0.5, 0.5, 0.5]], "relaxed_in": "r²SCAN", "starting_structure": "a calculated one from the Alexandria database"}, "ground_state": {"method": "r²SCAN", "program": "dft", "energy_above_hull_meV_per_atom": 61, "magnetic_order": "none"}, "notes_on_the_results": {"notes": ["The free electrons' plasma energy is 4.24 eV (4.4 across c and 3.8 along c). The plasmon is given for light polarised across c, where the crystal conducts best. That polarisation's ε₁ first rises through zero at 4.72 eV, but with an ε₂ of 5.4 that is too damped to count as a plasmon. The lowest zero that is sharp, or has little loss, is the plasmon at 12.49 eV.", "Up to 8 eV, the mean ε₂ of the transitions between bands has local peaks of 69 at 0.6 eV and 7.1 at 5.7 eV. For light polarised across c, the ε₂ of the transitions between bands is already over 1 at 0.3 eV, the lowest energy that is looked at, so no onset is given. A clear window, in which it stays under 1 just above the plasmon, is looked for only where the plasmon lies under 5 eV.", "The absorption of a small sphere of it in water has no strong, clear peak between 0.5 and 5 eV, but rises to 60 μm² per μm³ by 5 eV. The sphere's plasmon needs ε₁ near −3.5 and a small ε₂.", "From 0.43 eV to 0.62 eV, ε₁ is negative for one polarisation and positive for another, and that is the widest of several such stretches. But to count as hyperbolic it has to be larger in size than ε₂ in both, and no such range is 0.05 eV wide. Within that stretch it comes nearest at 0.48 eV, where ε is −18 + 69i across c and 17 + 64i along c."]}, "run_times": {"this_property": ["r²SCAN single point with independent-particle optics (6 atoms, 432 k-points, 100 bands, k·p interpolation between the k-points): 53 s on 4 vCPUs (AMD EPYC)."]}}